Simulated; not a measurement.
{"formula": "Be2SnGeP4", "space_group": "I-4", "property": "point defect", "of": {"defect": "Mn on Sn's site"}, "method": {"name": "r²SCAN supercell at one k-point, searched from several starting structures in PBEsol, corrected for its size, and set against HSE06's band edges", "program": "VASP 6.6.1, with our DFT code for the band edges and the permittivity, and pydefect 0.10.1 for the correction", "known_error": "Twenty-nine levels of Ti to Cu, nearly all in tetrahedral semiconductors, were 0.2 eV from measured ones on average, but both in gaps of over 3.5 eV were 0.8 too high; formation energies were 0.5 eV off for Schottky and Frenkel pairs, nearly all in halides, and a like calculation of neutral oxygen vacancies was 0.8 eV off."}, "notes": ["Charges from +3 to −3 were calculated, in a supercell of 48 atoms whose images lie 9.9 Å apart. There, at one mean-value k-point, away from Γ, VASP relaxed 35 defect structures with PBEsol, and then, with r²SCAN, the best at each charge that the defect held. A relaxation stops, often at its first step in the second functional, once it is predicted to gain under 4 meV more in the first or 8 meV in the second, and that gain is counted. One that runs out of steps may have up to 50 meV left. The size correction (after Kumagai and Oba) uses a static permittivity of 11.3 to 11.4 by axis.", "Where Mn has a partly filled d or f shell, its levels are less sure, since r²SCAN misplaces such a shell.", "The remaining notes are on the crystal's structure and ground state.", "The gap in r²SCAN is typically 20 to 30% too narrow, by our tests."], "caution": "Some of these results are doubtful; see the notes after them.", "structure": {"cell": {"a": 5.298, "c": 10.646}, "sites": [["Be", "2a", 0, 0, 0], ["Be", "2c", 0, 0.5, 0.25], ["Sn", "2b", 0, 0, 0.5], ["Ge", "2d", 0, 0.5, 0.75], ["P", "8g", 0.2121, 0.235, 0.1302]], "relaxed_in": "r²SCAN", "starting_structure": "a calculated one from the Open Quantum Materials Database"}, "values": {"host_band_gap_eV": 1.63, "stable_charges": [1, 0, -1, -2], "transition_levels": [{"charges": "+1/0", "above_valence_band_eV": 0.05, "below_conduction_band_eV": 1.58}, {"charges": "0/-1", "above_valence_band_eV": 0.56, "below_conduction_band_eV": 1.07}, {"charges": "-1/-2", "above_valence_band_eV": 1.11, "below_conduction_band_eV": 0.52}], "formation_energy_with_fermi_level_at_valence_band_top_eV": {"+1": 1.46, "0": 1.51, "-1": 2.07, "-2": 3.18}, "formation_energy_with_fermi_level_in_mid_gap_eV": 1.25, "growth_for_these_energies": {"favours_the_defect": "most", "chemical_potentials_from_elements_at_0_K_eV": {"Mn": -0.63, "Sn": 0.0}, "in_equilibrium_with": ["the phases into which the crystal would decompose, in its place", "elemental Sn", "solid BeP₂ from the Materials Project", "solid Be₃P₂ (structure by analogy)", "solid MnP from the Materials Project"]}, "unpaired_electrons": {"+1": 2, "0": 3, "-1": 4, "-2": 5}, "capture_of_a_carrier": {"charge_before": 0, "captures": "electron", "zero_phonon_line_eV": 1.07, "relaxation_energy_eV": null, "mean_phonon_energy_meV": null, "huang_rhys_factor": null, "classical_barrier_to_nonradiative_capture_eV": null, "emission_peak_if_radiative_eV": null, "emission_width_at_300_K_eV": null}}, "ground_state": {"method": "r²SCAN", "program": "our DFT code", "energy_above_hull_meV_per_atom": 15, "magnetic_order": "none"}, "notes_on_the_results": {"notes": ["Aligned by the mean electrostatic potential, HSE06's valence-band top lies 0.29 eV below r²SCAN's, and its conduction-band bottom 0.16 eV above r²SCAN's, whose gap is 1.18 eV with the supercell's settings. These values leave out spin–orbit coupling, which narrows the ground state's gap by 0.03 eV. Unless it is said below, a deep level stays put while those edges move, so its depth changes by that edge's shift.", "At a charge of +1, with two unpaired electrons and 78% of the atoms' spin on one Mn, it has 4 P at 2.32 Å, where Sn had 4 P at 2.49 Å. At a charge of 0, with three unpaired electrons and 84% of the atoms' spin on one Mn, it has 4 P at 2.35 Å, where Sn had 4 P at 2.49 Å. At a charge of −1, with four unpaired electrons and 90% of the atoms' spin on one Mn, it has 4 P at 2.39 Å, where Sn had 4 P at 2.49 Å. At a charge of −2, with five unpaired electrons and 95% of the atoms' spin on one Mn, it has 4 P at 2.41 Å, where Sn had 4 P at 2.49 Å.", "These energies put the crystal 15 meV per atom above its competing phases of other formulas, which is within the functional's error, so it is taken as level with them, which narrows the chemical potentials' range or fixes them.", "At a charge of 0 the defect can capture an electron from the conduction-band bottom, which frees 1.07 eV. The energy that the atoms then give to phonons is too sensitive to the small forces that were left on the initial structure, so it isn't given, and nor is what follows from it. Any error in HSE06's gap passes into these energies. Transitions within Mn's own d or f shells weren't calculated.", "With the Fermi level at the valence-band top, the formation energy is 4.40 eV at a charge of +3 and 6.74 eV at −3. By these runs those charges are never stable, and in a larger cell the defect may not keep them.", "Elemental Mn is taken as antiferromagnetic, body-centred cubic δ-Mn. That came out below α-Mn, the real form at room temperature, in the collinear magnetic orders that we calculated. With the Fermi level less than 0.04 eV below the conduction-band bottom its energy is below zero, so it would form until it had pushed the Fermi level back.", "The level (+1/0) lies inside r²SCAN's own valence band, and would leave the gap if it moved with that edge to HSE06's. The level (+1/0) lies so near the valence-band top that the charge +1 may not be stable. Only the nearest neighbours are listed, so longer bonds may be left out."]}, "run_times": {"this_property": ["Our DFT code, r²SCAN single point (8 atoms, 75 k-points): 8 s on 4 vCPUs (Intel Xeon Platinum 8259CL).", "Our DFT code, HSE06 single point with band energies, 2 runs (8 atoms, 5×5×5 k-mesh): 53 s (bands at 1 k-point) and 65 s (bands at 3 k-points) on 16 vCPUs (Intel Xeon).", "Our DFT code, r²SCAN single point with band energies (8 atoms, 128 k-points, bands at 4 k-points): 6 s on 4 vCPUs (AMD EPYC).", "Our DFT code, r²SCAN DFPT Γ-point phonons, permittivity and Born charges with their ground state (8 atoms, 144 k-points, further k-points of its own for the field's response): 26 s on 16 vCPUs (AMD EPYC).", "pydefect, finite-size charge corrections, 40 runs: 2 to 3 s each on 4 vCPUs (AMD EPYC), summing to 89 s.", "Its runs, timed or not, include those on the perfect crystal, and any on an element, but not those behind its hull of competing phases."]}}